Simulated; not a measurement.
{"material": "ZrO2 with Zn on 6.25% of the cation sites and Mo on 6.25% of the cation sites, stress-free", "series": ["Fluorite oxides with 2 Zn on cation sites and 2 Mo on cation sites, in a cell of 32 formula units, stress-free: the host changes", "ZrO2 with 2 X on cation sites and 2 Mo on cation sites, in a cell of 32 formula units, stress-free: the element X changes", "ZrO2 with n Zn on cation sites and n Mo on cation sites, in a cell of 32 formula units, stress-free: the number n changes"], "method": "Plane-wave PAW DFT in our DFT code, with static nuclei, in a neutral periodic cell of 32 formula units, Zr28Zn2Mo2O64. Structures were searched with the learned potential PET-MAD, which also proposed the steps, and relaxed on r²SCAN+rVV10's forces at the k-point (¼, ¼, ¼). Values in r²SCAN, PBEsol and LDA are each relaxed again in that functional, on its own lattice, and HSE06's are single points on the r²SCAN+rVV10 structures. Energies, gaps and charges are taken on four k-points that include Γ, after a search for lower electronic states, which also tries spin in the main method, and in the others if the gap is narrow. A gap is between the last filled and the first empty level there, a defect's included. The smooth cutoff is centred at 570 eV, or 510 eV in HSE06. The cell's edges are free and its angles held, but for the monoclinic phase's own. The polar phase's long axis is a, its polar and spacer layers alternate along b, and its polar axis is c. Space groups are those of the pure oxides. Each phase was tested for a plateau by relaxing its atoms further, towards 0.001 eV/Å, and then its cell if they moved, and any fall of over 0.5 meV per formula unit was kept. The cations are in one fixed quasi-random arrangement. Coordinations are Hoppe's effective ones, with their weighted bond lengths. The search for the tetragonal phase leans against forms in which Hf and Zr lose their eighth bond, and of two searches for a sevenfold phase, one that keeps it whole is preferred to one that half collapses. Two cells' levels are lined up by the mean electrostatic potential at their O atoms. There is no vibrational, surface or interface energy.", "known_errors": ["The checks against measurements give mean differences, for r²SCAN+rVV10 unless another method is named. Our marks were set beforehand. A value's is in brackets, and changes between compositions or stresses have to be within 50% of their size, with 80% going the right way.", "The polar phase's lattice constants, against measured ones of HfO2 with Ce, Y or Zr and of ZrO2: 0.6% off on 16 values (mark 1%). This met our marks.", "The HSE06 gap, against a film of Hf0.5Zr0.5O2: 6% too high on 1 value (mark 10%). This met our marks.", "The tetragonal phase's energy over the monoclinic's at 0 K, against the heats of that change in hot HfO2 and ZrO2: 28% too high on 2 values (mark 30%); the change is 98% off. This missed our marks.", "Whether the dopants with which one lab found a high remanent polarisation (Y, La, Sr, Ba, Nd, Sm and Er) favour polar over monoclinic HfO2, at 6.25%, more than those with a low one (Al, Ga, In, Mg, Co and Ni): 42 of 42 pairs go the right way. This met our marks. The order within either group wasn't tested.", "Which way HfO2's phases move with more Y, Sr, Ba, Mg or Ce, against experiment: 5 of 6 go the right way. This met our marks. The wrong one is Mg's.", "Other dopants weren't checked, nor the effects of vacancies or strain.", "VASP's r²SCAN+rVV10 differs by 6% on 23 energies (of 36 meV per formula unit on average).", "In undoped crystals, on 33 energies (of 47 meV per formula unit on average), the differences from the RPA are 6% for r²SCAN+rVV10, 33% for r²SCAN, 13% for PBEsol, 35% for LDA and 50% for HSE06.", "A doped cell's stress-free phases are searched twice, the second time harder. So a lower form may remain.", "Another quasi-random arrangement of the dopants changed 84 energies between phases by 24% on average, and 28 meV per formula unit at most."], "doubts": ["Some of these results are doubtful; see the notes after them."], "energy_over_the_polar_phase_meV_per_formula_unit": {"monoclinic (P2₁/c)": {"r²SCAN+rVV10": -26.8, "r²SCAN": -41.4, "PBEsol": -44.5, "LDA": -32.9, "HSE06": -51.8, "methods_agree_on_the_sign": "yes"}, "antipolar orthorhombic (Pbca)": {"r²SCAN+rVV10": -4.2, "r²SCAN": 1.6, "PBEsol": -1.9, "LDA": -4.8, "HSE06": 5.5, "methods_agree_on_the_sign": "no"}, "tetragonal (P4₂/nmc)": {"r²SCAN+rVV10": -4.4, "r²SCAN": -5.8, "PBEsol": -1.9, "LDA": -4.3, "HSE06": -10.6, "methods_agree_on_the_sign": "too close to tell"}}, "lowest_of_these": {"r²SCAN+rVV10": "monoclinic", "r²SCAN": "monoclinic", "PBEsol": "monoclinic", "LDA": "monoclinic", "HSE06": "monoclinic"}, "r²SCAN+rVV10_over_the_polar_phase_in_two_other_quasi_random_arrangements_searched_once_meV_per_formula_unit": [{"monoclinic": -37.9, "antipolar": -6.0, "tetragonal": -32.4}, {"monoclinic": -17.3, "antipolar": -9.3}], "changes": {"from": "ZrO2, stress-free", "the monoclinic (P2₁/c) phase's energy over the polar phase's, in meV per formula unit": {"r²SCAN+rVV10": 7.4, "r²SCAN": 9.0, "PBEsol": 8.2, "LDA": 6.6, "HSE06": 10.9, "methods_agree_on_the_sign": "yes"}, "the antipolar orthorhombic (Pbca) phase's energy over the polar phase's, in meV per formula unit": {"r²SCAN+rVV10": 9.6, "r²SCAN": 11.6, "PBEsol": 9.3, "LDA": 8.4, "HSE06": 12.9, "methods_agree_on_the_sign": "yes"}, "the tetragonal (P4₂/nmc) phase's energy over the polar phase's, in meV per formula unit": {"r²SCAN+rVV10": -31.2, "r²SCAN": -36.2, "PBEsol": -27.9, "LDA": -14.4, "HSE06": -42.3, "methods_agree_on_the_sign": "yes"}, "the polar phase's gap, in eV": {"r²SCAN+rVV10": -2.2, "r²SCAN": -2.16, "PBEsol": -1.94, "LDA": -2.0, "HSE06": -2.29, "methods_agree_on_the_sign": "yes"}, "the polar phase's last filled and first empty levels, in eV": {"HSE06": [0.18, -2.11]}}, "phases": {"polar orthorhombic (Pca2₁)": {"search": "PET-MAD relaxed 51 starts, of which 51 kept this phase, and r²SCAN+rVV10 refined 2.", "r²SCAN+rVV10": {"a_b_c_A": [5.266, 5.037, 5.07], "volume_per_cation_site_A3": 33.62, "by_element": {"Zn": {"coordination": 5.5, "bond_A": 2.12, "bader_charge_e": 1.41}, "Zr": {"coordination": 6.6, "bond_A": 2.138, "bader_charge_e": 2.69}, "Mo": {"coordination": 6.0, "bond_A": 1.952, "bader_charge_e": 2.85}, "O": {"coordination": 3.2, "bond_A": 2.117, "bader_charge_e": -1.31}}, "mean_anion_shifts_from_fluorite_A": {"tetragonal_along_a": 0.368, "polar_along_c": 0.272, "antipolar_along_c": 0.275}, "rms_shift_from_the_pure_phase_A": 0.11}, "r²SCAN": {"a_b_c_A": [5.291, 5.05, 5.086]}, "PBEsol": {"a_b_c_A": [5.252, 5.028, 5.059]}, "LDA": {"a_b_c_A": [5.202, 4.992, 5.018]}, "gap_eV": {"r²SCAN+rVV10": 2.2, "r²SCAN": 2.24, "PBEsol": 1.93, "LDA": 1.9, "HSE06": 3.23}}, "monoclinic (P2₁/c)": {"search": "PET-MAD relaxed 51 starts, of which 51 kept this phase, and r²SCAN+rVV10 refined 2.", "r²SCAN+rVV10": {"a_b_c_A": [5.27, 5.106, 5.211], "angles_deg": [90.0, 90.0, 98.9], "volume_per_cation_site_A3": 34.63, "by_element": {"Zn": {"coordination": 4.8, "bond_A": 2.067, "bader_charge_e": 1.41}, "Zr": {"coordination": 6.6, "bond_A": 2.137, "bader_charge_e": 2.68}, "Mo": {"coordination": 5.9, "bond_A": 1.952, "bader_charge_e": 2.85}, "O": {"coordination": 3.3, "bond_A": 2.116, "bader_charge_e": -1.31}}}, "r²SCAN": {"a_b_c_A": [5.321, 5.134, 5.2], "angles_deg": [90.0, 90.0, 99.2]}, "PBEsol": {"a_b_c_A": [5.279, 5.109, 5.19], "angles_deg": [90.0, 90.0, 99.4]}, "LDA": {"a_b_c_A": [5.217, 5.065, 5.161], "angles_deg": [90.0, 90.0, 99.3]}, "gap_eV": {"r²SCAN+rVV10": 2.17, "r²SCAN": 2.18, "PBEsol": 1.9, "LDA": 1.87, "HSE06": 3.21}, "last_filled_and_first_empty_levels'_shifts_from_the_polar_phase_eV": {"HSE06": [-0.03, -0.05]}}, "antipolar orthorhombic (Pbca)": {"search": "PET-MAD relaxed 51 starts, of which 51 kept this phase, and r²SCAN+rVV10 refined 2.", "r²SCAN+rVV10": {"a_b_c_A": [5.236, 5.009, 5.071], "volume_per_cation_site_A3": 33.25, "by_element": {"Zn": {"coordination": 5.9, "bond_A": 2.153, "bader_charge_e": 1.42}, "Zr": {"coordination": 6.7, "bond_A": 2.143, "bader_charge_e": 2.69}, "Mo": {"coordination": 6.4, "bond_A": 1.971, "bader_charge_e": 2.85}, "O": {"coordination": 3.3, "bond_A": 2.122, "bader_charge_e": -1.31}}}, "r²SCAN": {"a_b_c_A": [5.246, 5.024, 5.087]}, "PBEsol": {"a_b_c_A": [5.225, 5.001, 5.061]}, "LDA": {"a_b_c_A": [5.186, 4.964, 5.018]}, "gap_eV": {"r²SCAN+rVV10": 2.14, "r²SCAN": 2.15, "PBEsol": 1.86, "LDA": 1.83, "HSE06": 3.17}, "last_filled_and_first_empty_levels'_shifts_from_the_polar_phase_eV": {"HSE06": [-0.01, -0.06]}}, "tetragonal (P4₂/nmc)": {"search": "PET-MAD relaxed 67 starts, of which 67 kept this phase, and r²SCAN+rVV10 refined 9.", "r²SCAN+rVV10": {"a_b_c_A": [5.213, 5.096, 5.077], "volume_per_cation_site_A3": 33.72, "by_element": {"Zn": {"coordination": 4.6, "bond_A": 2.059, "bader_charge_e": 1.4}, "Zr": {"coordination": 6.6, "bond_A": 2.146, "bader_charge_e": 2.69}, "Mo": {"coordination": 4.1, "bond_A": 1.811, "bader_charge_e": 2.82}, "O": {"coordination": 3.1, "bond_A": 2.102, "bader_charge_e": -1.31}}, "rms_shift_from_the_pure_phase_A": 0.25, "share_of_Hf_and_Zr_with_eight_bonds_of_those_that_vacancies_allow": 0.68}, "r²SCAN": {"a_b_c_A": [5.236, 5.108, 5.09]}, "PBEsol": {"a_b_c_A": [5.19, 5.091, 5.069]}, "LDA": {"a_b_c_A": [5.132, 5.051, 5.03]}, "gap_eV": {"r²SCAN+rVV10": 2.34, "r²SCAN": 2.4, "PBEsol": 2.07, "LDA": 1.99, "HSE06": 3.42}, "last_filled_and_first_empty_levels'_shifts_from_the_polar_phase_eV": {"HSE06": [0.03, 0.22]}}, "non-polar orthorhombic (Pbcn)": {"search": "PET-MAD relaxed 51 starts, of which 49 kept this phase, and r²SCAN+rVV10 refined 4.", "not_found": "In r²SCAN+rVV10 it relaxed to a structure nearer to the tetragonal phase. It ended 0.25 Å rms from the pure tetragonal phase, with 0 atoms over 0.7 Å from its sites, and 12% of the way to the antipolar phase. That end lies at -4.4 meV per formula unit from the polar phase."}}, "r²SCAN+rVV10_structure_of_the_polar_phase": {"cell_A": [[10.532, 0.0, 0.0], [0.0, 10.073, 0.0], [0.0, 0.0, 10.14]], "fractional_positions": {"Zn": "0.0147 0.9981 0.0108; 0.5267 0.4919 0.5060", "Zr": "0.0179 0.0107 0.4970; 0.9844 0.2390 0.2459; 0.9871 0.2368 0.7509; 0.0123 0.5097 0.0014; 0.0108 0.5083 0.5006; 0.9833 0.7475 0.2543; 0.9813 0.7469 0.7548; 0.2340 0.0129 0.2437; 0.2309 0.0083 0.7528; 0.2607 0.2378 0.9922; 0.2688 0.2437 0.4982; 0.2324 0.5046 0.7516; 0.2689 0.7483 0.9930; 0.2609 0.7439 0.5020; 0.5124 0.0088 0.0036; 0.5125 0.0075 0.4939; 0.4912 0.2480 0.2591; 0.4855 0.2404 0.7488; 0.5141 0.5086 0.9960; 0.4868 0.7390 0.2506; 0.7375 0.0116 0.2464; 0.7398 0.0105 0.7572; 0.7664 0.2428 0.0007; 0.7665 0.2416 0.5010; 0.7312 0.5108 0.2509; 0.7335 0.5066 0.7480; 0.7697 0.7490 0.0009; 0.7608 0.7406 0.4989", "Mo": "0.2313 0.5130 0.2494; 0.4857 0.7329 0.7393", "O": "0.1385 0.1583 0.1304; 0.1188 0.1470 0.3753; 0.1351 0.1419 0.6235; 0.1227 0.1490 0.8716; 0.0699 0.4226 0.1912; 0.1880 0.4170 0.4148; 0.0690 0.4060 0.6751; 0.1836 0.4140 0.9319; 0.1481 0.6401 0.1344; 0.1096 0.6436 0.3771; 0.1382 0.6388 0.6269; 0.1130 0.6451 0.8801; 0.0711 0.9096 0.1878; 0.1865 0.9102 0.4274; 0.0734 0.9028 0.6709; 0.1837 0.9090 0.9261; 0.3851 0.1252 0.1268; 0.3675 0.1045 0.3747; 0.3841 0.1013 0.6250; 0.3672 0.1021 0.8764; 0.3093 0.3682 0.1871; 0.4321 0.3391 0.4315; 0.3163 0.3400 0.6789; 0.4286 0.3429 0.9282; 0.3826 0.6048 0.1230; 0.3409 0.6120 0.3595; 0.3992 0.6135 0.6218; 0.3685 0.6110 0.8653; 0.3264 0.8523 0.1634; 0.4311 0.8368 0.4292; 0.3226 0.8292 0.6888; 0.4396 0.8364 0.9147; 0.6357 0.1455 0.1265; 0.6166 0.1416 0.3753; 0.6340 0.1317 0.6266; 0.6112 0.1453 0.8783; 0.5647 0.4097 0.1733; 0.6861 0.4003 0.4196; 0.5715 0.4049 0.6857; 0.6841 0.4163 0.9309; 0.6332 0.6455 0.1208; 0.6124 0.6421 0.3758; 0.6309 0.6531 0.6341; 0.6042 0.6524 0.8669; 0.5663 0.9109 0.1829; 0.6810 0.9101 0.4327; 0.5562 0.8884 0.6865; 0.6813 0.9154 0.9354; 0.8845 0.1064 0.1215; 0.8678 0.1076 0.3730; 0.8878 0.1031 0.6243; 0.8580 0.1194 0.8684; 0.8228 0.3465 0.1762; 0.9377 0.3382 0.4303; 0.8193 0.3419 0.6761; 0.9362 0.3447 0.9293; 0.8890 0.6128 0.1261; 0.8622 0.6054 0.3766; 0.8829 0.6078 0.6262; 0.8613 0.6078 0.8770; 0.8150 0.8403 0.1829; 0.9305 0.8411 0.4318; 0.8126 0.8423 0.6801; 0.9282 0.8464 0.9245"}}, "notes_on_the_results": {"doubts": ["The cell that is listed as tetragonal is so only on average. It has distorted with the cell's own period, and only 68% of the Hf and Zr that could have eight bonds keep them. An undistorted tetragonal phase would lie higher."]}, "run_times": ["one phase's search with PET-MAD, and its r²SCAN+rVV10 relaxations in our DFT code, 20 runs (96 atoms): 148 to 1,091 s each on 8 vCPUs (AMD EPYC, AMD EPYC 9755, Intel Xeon, Intel Xeon 6975P-C).", "tighter r²SCAN+rVV10 relaxations of the phases in our DFT code, 11 runs (96 atoms): 48 to 82 s each on 8 vCPUs (AMD EPYC 9755, Intel Xeon Platinum 8488C).", "r²SCAN+rVV10 single points in our DFT code, with a search for lower electronic states and Bader charges (96 atoms): 1,727 s on 8 vCPUs (AMD EPYC 9755).", "the phases, bands and saddle relaxed again in r²SCAN, in our DFT code, with steps from PET-MAD (96 atoms): 2,883 s on 8 vCPUs (AMD EPYC 9755).", "tighter r²SCAN relaxations of the phases in our DFT code (96 atoms): 222 s on 8 vCPUs (AMD EPYC 9755).", "r²SCAN single points in our DFT code, with a search for lower electronic states (96 atoms): 597 s on 8 vCPUs (AMD EPYC 9755).", "the phases, bands and saddle relaxed again in PBEsol, in our DFT code, with steps from PET-MAD (96 atoms): 1,310 s on 8 vCPUs (AMD EPYC 9755).", "tighter PBEsol relaxations of the phases in our DFT code (96 atoms): 128 s on 8 vCPUs (AMD EPYC 9755).", "PBEsol single points in our DFT code, with a search for lower electronic states (96 atoms): 199 s on 8 vCPUs (AMD EPYC 9755).", "the phases, bands and saddle relaxed again in LDA, in our DFT code, with steps from PET-MAD (96 atoms): 1,547 s on 8 vCPUs (AMD EPYC 9755).", "tighter LDA relaxations of the phases in our DFT code (96 atoms): 131 s on 8 vCPUs (AMD EPYC 9755).", "LDA single points in our DFT code, with a search for lower electronic states (96 atoms): 125 s on 8 vCPUs (AMD EPYC 9755).", "HSE06 single points in our DFT code, with a search for lower electronic states, 3 runs (96 atoms): 48 to 76 s each on one H100.", "r²SCAN+rVV10 single points in our DFT code, with a search for lower electronic states, 2 runs (96 atoms): 152 to 240 s each on 8 vCPUs (AMD EPYC 9755)."]}